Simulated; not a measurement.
{"formula": "NaNbO3", "space_group": "Pbcm", "property": "the band gap as a Kohn–Sham gap plus an explicit derivative discontinuity", "method": {"name": "the GLLB-SC potential, starting from the crystal as relaxed in r²SCAN", "program": "GPAW 26.7.0", "run_in": "GLLB-SC", "in_general": "Kuisma and colleagues' potential (2010) models exact exchange, and jumps when an electron is added. It runs self-consistently on the ground state's structure, in any antiferromagnetic order, without spin–orbit coupling. Against measured gaps (Tran and Blaha's list, 2017), at measured cells, ours err by 0.35 eV without bias for 29 common s–p semiconductors. They average 0.8 eV too high for 19 wide-gap insulators, and 0.9 too low for four copper(I) compounds. GPAW gives the levels and the discontinuity, and our own scripts find the band edges. Any check in JDFTx uses pseudopotentials from an atomic solver of our own, since it can't read GPAW's files."}, "values": {"band_gap_in_GLLB-SC_in_eV": 4.78, "excess_of_the_least_direct_gap_over_the_band_gap_in_GLLB-SC_in_eV": 0}, "structure": {"cell": {"a": 5.503, "b": 5.579, "c": 15.452}, "sites": [["Na", "4c", 0.2582, 0.25, 0], ["Na", "4d", 0.2598, 0.2034, 0.25], ["Nb", "8e", 0.2438, 0.724, 0.1252], ["O", "4c", 0.6827, 0.25, 0], ["O", "4d", 0.1812, 0.7752, 0.25], ["O", "8e", 0.0411, 0.0449, 0.1079], ["O", "8e", 0.4579, 0.0337, 0.6428]], "relaxed_in": "r²SCAN", "starting_structure": "a measured one from the Crystallography Open Database"}, "notes_on_the_results": {"notes": ["Band gap in GLLB-SC, by GPAW, on the structure that r²SCAN gave: 4.78 eV, direct, at Γ.", "The Kohn–Sham levels lie 3.68 eV apart, and the derivative discontinuity raises the empty ones by 1.09 eV.", "Band gap in r²SCAN itself, by our DFT code in the ground state: 2.91 eV, direct, at Γ."]}, "run_times": {"this_calculation": ["GPAW, GLLB-SC ground state and band-edge search (40 atoms, 18 k-points): 51 min on 16 vCPUs (AMD EPYC)."]}}